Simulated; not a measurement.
{"material": "amorphous SiO₂/largely crystalline HfO₂ with an oxide layer of 75% Tb and 25% Mg", "family": "dipole layers between amorphous silica and largely crystalline hafnia", "design": {"dopant": "Tb", "codopant": "Mg", "share": 25}, "added_cations_1e14_per_cm2": {"Mg": 1.81, "Tb": 5.44}, "method": "Learned potentials made this structure. NEP89 quenched the two films, and PET-MAD relaxed them, and then, with every mass set to 25 u, melted the middle of the stack at 5000 K, held it at 3200 K for 4.5 ps, cooled it to 1400 K in 9 ps and then to 100 K, and relaxed it. r²SCAN in our DFT code at 500 eV (PAW, Γ point, dipole correction) then relaxed it for up to 12 steps, towards 0.12 eV/Å. Atoms tagged 0 stayed where the potentials put them, and those tagged 2 moved as one body. The undoped stacks' and crystalline oxides' values were calculated beforehand in our DFT code, with the same PAW files. A threshold shift is the vacuum step of a blank, which is the same stack with a layer of HfO₂, less this stack's. The learned potential is poor for open 4f shells, so it melted Y in place of Tb, and only the DFT relaxation tells the two apart. There Tb is trivalent, with its 4f electrons held in the core, so their levels are left out of the gap.", "check_against_measurements": "This method missed its check: for six elements, differences between mean shifts were 0.32 V off, where 0.25 was allowed and predicting no change gives 0.44. That supports a large change's direction, and not its size. The other quantities are unchecked. No measured shift was compared for Tb.", "limits": "There is no silicon channel, gate metal or fixed charge, and the layer was put at the interface by hand. The potentials have no explicit long-range electrostatics. PET-MAD's energies favour large dipoles more than r²SCAN's do, so it probably exaggerates differences between layers. The slab's free faces can set its gap. The melt's height is fixed by an assumed volume for each oxide, which the added thickness mostly repeats.", "note": "This is one small glass. Its step scatters from glass to glass by 0.6 to 1.2 V, depending on the layer, so only the mean of many is a prediction. A state's shares are as our DFT code divides it among the atoms, and another division would give other shares.", "caution": "Some of these results are doubtful; see the notes after them.", "zero_of_the_shifts": "The blank only adds HfO₂ to HfO₂, which should shift nothing, yet its vacuum step lies 0.26 ± 0.05 V from that of the stack with no layer, for an unknown cause. So the zero of these shifts is unsure by about that much, and those from the blank were mostly more negative than the measured ones.", "threshold_shift_of_all_cells_V": {"mean": -0.389, "standard_error": 0.071, "cells": 128, "mean_from_the_stack_with_no_layer": -0.124}, "r2SCAN": {"vacuum_step_hafnia_less_silica_eV": 0.74, "slab_gap_eV": 2.687, "highest_filled_state_shares": {"O": 0.96, "Si": 0.0, "Hf": 0.04, "Mg": 0.0, "Tb": 0.0}, "lowest_empty_state_shares": {"O": 0.54, "Si": 0.44, "Hf": 0.0, "Mg": 0.02, "Tb": 0.0}, "threshold_shift_V": -1.747, "largest_force_left_eV_per_angstrom": 0.095, "dopants": {"Mg": {"effective_coordination_number": 3.27, "oxygen_bond_angstrom": 1.939, "share_of_its_oxygens_on_Si": 1.0, "share_of_its_oxygens_on_Hf": 0.0}, "Tb": {"effective_coordination_number": 6.05, "oxygen_bond_angstrom": 2.318, "share_of_its_oxygens_on_Si": 0.52, "share_of_its_oxygens_on_Hf": 0.59}}, "Si_O_Si_bridges": 40, "oxygens_on_one_Si": 15, "O_O_bonds": 0}, "structure_from_the_learned_potentials": {"cell_angstrom": [10.5, 10.5, 29.0], "elements": "O Si O Si O O O O O O Si O Si O O O O Si O Si O O O Si O O Si O O O O Si Si Si O O Si O Si O O O O O O O Si Si Si O Si O Si Si O Si O O O O Si O Si Si O O O O O O Si O O Hf O O Hf Hf Hf Hf O Hf O O Hf O Hf Hf Hf Hf O Hf O O O Hf O O Hf Hf O O O O O O O O O O O Hf Hf O O O O O Hf O Hf Hf O Hf Hf O O O Hf O O O O O O O Hf O O O O O O O Mg O Tb Tb O Tb Mg O O O O O Tb O Tb Tb O O O", "tags": "0111001110100100101001000110011000001110001100011101000001111011111110112112122221121222211112211221122221221212112122212112111222211211111212111111111111111111111", "positions_angstrom": [[3.092, 1.121, 7.719], [0.81, 9.244, 10.615], [7.418, 4.153, 10.383], [6.958, 8.253, 11.217], [2.183, 6.984, 5.928], [3.866, 6.94, 7.969], [1.958, 2.054, 9.894], [10.107, 8.37, 9.878], [3.977, 0.594, 11.058], [9.058, 6.115, 8.637], [5.32, 8.651, 13.554], [5.565, 9.463, 7.561], [1.804, 0.98, 8.685], [0.369, 5.954, 10.629], [3.583, 2.873, 5.905], [0.832, 9.074, 6.567], [10.432, 1.542, 14.032], [8.568, 6.41, 7.127], [1.683, 10.034, 9.499], [7.041, 9.083, 8.123], [3.903, 4.361, 8.202], [6.255, 7.61, 14.337], [1.005, 6.893, 8.24], [4.42, 4.039, 6.688], [9.868, 6.897, 6.238], [7.25, 6.614, 11.373], [6.002, 1.195, 14.39], [9.535, 0.22, 5.559], [8.294, 2.97, 8.188], [1.375, 9.832, 14.022], [5.448, 8.507, 11.878], [8.001, 0.454, 6.091], [0.483, 0.132, 6.293], [3.167, 1.306, 6.114], [6.786, 10.088, 5.354], [8.024, 4.979, 6.504], [4.773, 3.417, 12.728], [8.428, 4.885, 16.007], [9.672, 5.466, 15.161], [7.524, 7.674, 7.369], [7.779, 2.079, 5.913], [0.487, 0.898, 7.74], [6.942, 8.846, 9.713], [9.539, 6.813, 14.229], [7.997, 10.326, 7.621], [5.934, 3.531, 6.895], [3.774, 6.914, 6.324], [7.566, 2.781, 9.616], [2.942, 1.769, 11.191], [1.693, 8.088, 11.404], [7.532, 3.424, 6.837], [5.433, 5.729, 9.757], [3.947, 5.738, 9.075], [5.308, 9.598, 5.964], [4.627, 8.132, 5.613], [0.841, 7.464, 6.716], [4.285, 0.281, 5.547], [2.217, 1.863, 15.891], [8.008, 8.903, 12.192], [0.242, 10.302, 11.722], [0.767, 0.529, 13.11], [4.343, 5.45, 5.86], [10.336, 6.822, 9.375], [6.386, 5.303, 10.967], [7.045, 1.472, 10.223], [1.883, 5.955, 12.886], [3.772, 3.163, 11.469], [2.939, 5.928, 10.317], [5.846, 10.242, 13.614], [1.712, 0.873, 5.482], [1.778, 6.425, 11.357], [7.346, 1.528, 15.138], [3.864, 3.194, 21.64], [6.756, 8.489, 18.445], [0.462, 6.846, 18.151], [9.064, 8.44, 23.594], [1.46, 8.567, 18.232], [10.361, 3.189, 23.223], [2.45, 8.442, 22.122], [5.113, 3.19, 23.224], [6.585, 10.19, 21.832], [6.671, 1.323, 18.413], [10.066, 4.117, 14.32], [9.114, 6.689, 21.637], [9.419, 10.254, 19.504], [9.064, 1.442, 23.594], [10.361, 6.689, 23.222], [10.362, 10.189, 23.223], [7.698, 1.44, 22.119], [1.405, 5.064, 17.706], [2.716, 8.49, 19.851], [4.129, 3.242, 19.576], [2.813, 4.948, 20.042], [9.113, 10.188, 21.637], [3.815, 8.443, 23.598], [4.035, 3.196, 16.228], [8.012, 10.191, 18.042], [3.815, 4.946, 23.598], [2.449, 4.943, 22.123], [4.159, 6.582, 19.516], [2.867, 10.374, 17.859], [1.006, 4.94, 23.645], [3.815, 1.443, 23.597], [9.065, 4.941, 23.595], [1.336, 6.692, 21.834], [3.885, 3.551, 14.031], [9.115, 3.19, 21.636], [6.258, 8.439, 23.642], [0.354, 10.281, 17.871], [6.586, 3.189, 21.834], [8.089, 6.921, 18.03], [5.112, 10.189, 23.224], [1.478, 1.547, 18.168], [7.969, 8.484, 20.052], [6.257, 1.439, 23.645], [5.494, 7.033, 17.654], [1.336, 3.19, 21.835], [1.336, 10.192, 21.834], [7.699, 4.94, 22.119], [7.956, 1.437, 20.006], [2.448, 1.441, 22.123], [9.428, 6.683, 19.505], [10.462, 8.556, 19.749], [7.698, 8.44, 22.119], [4.119, 10.19, 19.516], [5.3, 4.921, 19.41], [5.262, 1.401, 19.887], [3.864, 10.191, 21.639], [5.112, 6.689, 23.223], [6.585, 6.689, 21.832], [3.865, 6.693, 21.638], [8.061, 4.91, 19.907], [2.8, 3.288, 18.025], [1.007, 8.44, 23.646], [8.007, 2.883, 17.839], [2.689, 1.448, 19.914], [9.305, 3.24, 19.433], [0.044, 4.815, 19.34], [0.001, 1.564, 19.619], [1.007, 1.439, 23.647], [2.969, 6.444, 17.894], [6.257, 4.939, 23.645], [5.521, 10.144, 17.957], [0.192, 3.06, 17.415], [5.803, 0.53, 11.537], [3.878, 8.491, 14.268], [2.984, 10.292, 15.603], [6.858, 5.027, 17.71], [0.52, 5.877, 15.94], [4.189, 6.575, 15.989], [7.979, 7.526, 13.536], [2.627, 4.68, 15.905], [5.322, 4.761, 16.09], [5.304, 2.756, 17.79], [5.681, 4.701, 12.284], [5.247, 8.401, 19.823], [9.099, 2.63, 15.756], [5.802, 2.127, 12.973], [1.605, 3.352, 14.226], [1.215, 7.597, 14.362], [1.968, 1.613, 12.552], [4.726, 1.316, 15.359], [2.102, 8.303, 16.22]]}, "structure_after_r2SCAN": {"cell_angstrom": [10.5, 10.5, 29.0], "elements": "O Si O Si O O O O O O Si O Si O O O O Si O Si O O O Si O O Si O O O O Si Si Si O O Si O Si O O O O O O O Si Si Si O Si O Si Si O Si O O O O Si O Si Si O O O O O O Si O O Hf O O Hf Hf Hf Hf O Hf O O Hf O Hf Hf Hf Hf O Hf O O O Hf O O Hf Hf O O O O O O O O O O O Hf Hf O O O O O Hf O Hf Hf O Hf Hf O O O Hf O O O O O O O Hf O O O O O O O Mg O Tb Tb O Tb Mg O O O O O Tb O Tb Tb O O O", "tags": "0111001110100100101001000110011000001110001100011101000001111011111110112112122221121222211112211221122221221212112122212112111222211211111212111111111111111111111", "positions_angstrom": [[3.092, 1.121, 7.719], [0.803, 9.31, 10.586], [7.444, 4.184, 10.344], [7.141, 8.299, 11.19], [2.183, 6.984, 5.928], [3.866, 6.94, 7.969], [1.926, 2.134, 9.802], [10.118, 8.407, 9.848], [3.917, 0.687, 10.972], [9.058, 6.115, 8.637], [5.389, 8.833, 13.37], [5.565, 9.463, 7.561], [1.804, 0.98, 8.685], [0.367, 5.985, 10.614], [3.583, 2.873, 5.905], [0.832, 9.074, 6.567], [10.371, 1.748, 13.807], [8.568, 6.41, 7.127], [1.726, 10.022, 9.458], [7.041, 9.083, 8.123], [3.903, 4.361, 8.202], [6.351, 8.021, 14.368], [1.005, 6.893, 8.24], [4.42, 4.039, 6.688], [9.868, 6.897, 6.238], [7.432, 6.692, 11.125], [6.125, 1.405, 14.113], [9.535, 0.22, 5.559], [8.294, 2.97, 8.188], [1.471, 10.13, 13.805], [5.598, 8.52, 11.763], [8.001, 0.454, 6.091], [0.483, 0.132, 6.293], [3.167, 1.306, 6.114], [6.786, 10.088, 5.354], [8.024, 4.979, 6.504], [4.85, 3.595, 12.496], [8.551, 5.179, 15.626], [9.763, 5.72, 14.734], [7.524, 7.674, 7.369], [7.779, 2.079, 5.913], [0.487, 0.898, 7.74], [7.049, 8.942, 9.702], [9.7, 7.218, 14.064], [7.997, 10.326, 7.621], [5.934, 3.531, 6.895], [3.774, 6.914, 6.324], [7.587, 2.803, 9.617], [2.965, 1.938, 11.075], [1.641, 8.135, 11.431], [7.532, 3.424, 6.837], [5.465, 5.776, 9.663], [3.947, 5.738, 9.075], [5.308, 9.598, 5.964], [4.627, 8.132, 5.613], [0.841, 7.464, 6.716], [4.285, 0.281, 5.547], [2.369, 2.164, 15.619], [8.127, 9.041, 12.161], [0.269, 10.48, 11.579], [0.8, 0.813, 12.931], [4.343, 5.45, 5.86], [10.322, 6.847, 9.368], [6.487, 5.428, 10.847], [7.034, 1.478, 10.134], [1.98, 5.971, 12.804], [3.9, 3.292, 11.202], [2.935, 5.982, 10.281], [5.838, 10.448, 13.347], [1.712, 0.873, 5.482], [1.776, 6.463, 11.306], [7.515, 1.629, 14.805], [4.158, 3.522, 21.24], [6.988, 8.81, 18.074], [0.576, 7.154, 17.606], [9.359, 8.768, 23.195], [1.712, 8.813, 17.892], [10.656, 3.517, 22.823], [2.744, 8.77, 21.722], [5.408, 3.518, 22.825], [6.879, 10.518, 21.433], [6.922, 1.63, 18.046], [10.012, 4.422, 13.773], [9.408, 7.017, 21.237], [9.691, 10.557, 19.101], [9.358, 1.77, 23.195], [10.656, 7.017, 22.823], [10.657, 10.516, 22.824], [7.993, 1.768, 21.719], [1.612, 5.383, 17.395], [2.995, 8.807, 19.491], [4.388, 3.565, 19.205], [3.06, 5.271, 19.633], [9.408, 10.516, 21.238], [4.11, 8.77, 23.198], [4.26, 3.508, 15.918], [8.269, 10.501, 17.641], [4.109, 5.274, 23.199], [2.743, 5.271, 21.723], [4.41, 6.925, 19.154], [3.098, 10.64, 17.49], [1.3, 5.268, 23.245], [4.109, 1.771, 23.198], [9.359, 5.269, 23.196], [1.631, 7.02, 21.434], [3.935, 3.727, 13.766], [9.409, 3.518, 21.237], [6.552, 8.767, 23.243], [0.608, 10.565, 17.497], [6.881, 3.517, 21.434], [8.292, 7.255, 17.601], [5.407, 10.517, 22.824], [1.726, 1.85, 17.781], [8.26, 8.8, 19.634], [6.552, 1.767, 23.246], [5.687, 7.325, 17.358], [1.63, 3.518, 21.436], [1.63, 10.52, 21.435], [7.994, 5.268, 21.72], [8.242, 1.751, 19.602], [2.743, 1.769, 21.724], [9.638, 7.006, 19.083], [10.741, 8.829, 19.356], [7.993, 8.768, 21.72], [4.377, 10.513, 19.137], [5.538, 5.242, 19.067], [5.539, 1.714, 19.51], [4.158, 10.519, 21.24], [5.407, 7.017, 22.823], [6.879, 7.017, 21.433], [4.159, 7.02, 21.239], [8.322, 5.239, 19.486], [3.033, 3.604, 17.675], [1.301, 8.768, 23.247], [8.234, 3.187, 17.463], [2.968, 1.756, 19.508], [9.56, 3.554, 19.044], [0.3, 5.152, 18.992], [0.26, 1.885, 19.216], [1.301, 1.767, 23.247], [3.114, 6.864, 17.597], [6.552, 5.266, 23.245], [5.762, 10.463, 17.563], [0.412, 3.403, 17.023], [5.758, 0.606, 11.349], [3.904, 8.605, 13.909], [3.129, 10.614, 15.278], [7.059, 5.326, 17.366], [0.723, 5.823, 15.452], [4.372, 6.89, 15.694], [8.182, 8.277, 13.896], [2.927, 5.067, 15.65], [5.535, 5.05, 15.7], [5.567, 3.091, 17.431], [5.725, 4.924, 12.166], [5.531, 8.748, 19.473], [9.203, 2.921, 15.382], [5.9, 2.325, 12.714], [1.677, 3.932, 14.134], [1.426, 7.882, 14.066], [1.98, 1.902, 12.403], [4.894, 1.598, 15.106], [2.285, 8.576, 15.878]]}, "notes_on_the_results": {"known_limit": "Where our DFT code holds a lanthanide's 4f shell in the core, it uses pslibrary's PAW files with an added f projector. That projector was set by agreement with VASP, so a repeat in VASP isn't wholly independent. "}, "run_times": ["melt and quench of 2 cells with the learned potential PET-MAD, 64 runs (163 atoms): 2,876 to 5,284 s each on 4 vCPUs (AMD EPYC, Intel Xeon).", "r²SCAN relaxation in our DFT code, 128 runs (163 atoms): 132 to 1,214 s each on 16 vCPUs (AMD EPYC, Intel Xeon).", "HSE06 single point in our DFT code, 4 runs (163 atoms): 536 to 1,090 s each on 16 vCPUs (AMD EPYC, Intel Xeon)."]}